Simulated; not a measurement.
{"material": "Os(0001) on SnO₂(100) (rutile structure)", "family": "metal films on oxides and halides", "design": {"metal": "Os(0001)", "substrate": "SnO2(100)"}, "interface": "Os(0001) on SnO₂(100) (rutile structure)", "metal_structure": "hcp", "model": "A clean film on a clean face, at 0 K. It is strained to a common cell with at least six of its atoms to a layer, and never to a smaller one or a multiple of that, even where the two lattices match, so it usually meets the face at many different sites. The work of adhesion is the work to part them, or twice the metal's surface energy if that is less. The contact angle follows from it by the Young–Dupré equation.", "method": "r²SCAN+rVV10 with PAW at 450 eV, in the DFT code. The learned potential PET-MAD searched for the face's reconstruction and the film's placing, and DFT relaxed the lowest that it found, with the ceramic's lower half held and the film's outer layers rigid. There is no dipole correction. Each material's crystal and surface energy, and an insulator's band edges, were calculated once beforehand, and aren't among this design's timed runs.", "check_against_measurements": {"summary": "The work of adhesion was compared with published wetting, mostly read at second hand (Harding 1970, Ogino 1973, Li 1992, Gladkikh 2015, and others). Nearly all is of liquid drops, whose works were divided by 0.78, the median ratio of the liquids' measured tensions to the calculated surface energies. On 46 pairs, changes were 0.73 J/m² off, against 0.84 for predicting none, but changes of substrate alone were no better than predicting none, and Fe, Co and Ni on silica came out about 1 J/m² too low. So the least change is supported only for a change of metal. A single contact angle, fitted to all pairs, does better, at 0.60. Pairs that reacted in the laboratory were left out, though some are allowed here, such as Ti on MgO. The angle was not scored, and the height and the barrier are unchecked. Three pairs that were found later, on Y₂O₃ and BaTiO₃, were missed by 0.4 to 0.6 J/m², and leave those figures nearly as they are. Only 16 of the listed crystals were compared, so the rest are unchecked, as are films of Sb, Bi and compounds.", "properties": {"work of adhesion": {"bar": "missed, with an error in a change of 0.73 J/m² where at most 0.45 was allowed, and 73% of signs right where 80% were needed", "least_change_taken_as_resolved": "0.8 J/m²"}}, "failed": {"a work of adhesion's change between two substrates": "an error in a change of 0.68 J/m², against a bar of 0.45 and 0.60 for predicting no change"}}, "warnings": ["A barrier below about 1 eV may be no barrier at all, since r²SCAN's Fermi level stops near its own conduction edge, which lies up to 0.8 eV below HSE06's."], "caution": "Some of these results are doubtful; see the notes after them.", "work_of_adhesion_J_per_m2": 2.19, "work_to_part_J_per_m2": 2.19, "work_to_part_before_sides_relax_J_per_m2": 4.62, "work_to_part_by_PET_MAD_J_per_m2": 1.47, "given_back_as_sides_relax_J_per_m2": {"film": 0.09, "ceramic": 2.34}, "contact_angle_degrees": 114, "metal_surface_energy_J_per_m2": 3.64, "ceramic_surface_energy_mean_of_both_faces_J_per_m2": 1.69, "first_layer_above_highest_ceramic_atom_angstrom": 1.21, "first_layer_to_nearest_ceramic_atom": {"Os–O": {"least_angstrom": 2.0, "mean_angstrom": 2.42, "film_atoms": 14, "film_atoms_near_the_least": 10, "near_means_within_angstrom": 0.35}, "Os–Sn": {"least_angstrom": 2.71, "mean_angstrom": 3.02, "film_atoms": 14, "film_atoms_near_the_least": 6, "near_means_within_angstrom": 0.35}}, "in_the_top_angstrom_of_a_cell_of_the_bare_face": "1 O", "area_angstrom2": 91.0, "film_principal_strains": [0.0038, 0.0036], "angle_as_laid_between_film_shortest_in_plane_bond_and_face_shortest_repeat_degrees": 0.0, "k_mesh": [5, 2, 1], "electron_barrier_with_HSE06_edges_eV": 0.12, "ceramic_HSE06_gap_on_its_mesh_eV": 2.92, "barrier_range_over_the_middle_atoms_eV": 1.13, "barrier_definition": "The bulk's HSE06 conduction edge, lined up on the electrostatic potential at the slab's middle atoms, less the slab's r²SCAN+rVV10 Fermi level. The range is the span of those atoms' line-ups. That span is between single sites of a thin, relaxed slab, and isn't the mean's error. In 173 test designs the innermost atoms alone moved the mean by at most about 0.25 eV.", "bulk_HSE06_and_r2SCAN_edges_seconds_on_16_CPUs": 33, "structure_relaxed_by_PET_MAD": {"cell_angstrom": [[-4.746, 0.0, 0.0], [0.0, -19.185, 0.0], [0.0, 0.0, 28.356]], "elements": ["O", "O", "O", "O", "O", "O", "Sn", "Sn", "Sn", "Sn", "Sn", "Sn", "O", "O", "O", "O", "O", "O", "O", "O", "O", "O", "O", "O", "Sn", "Sn", "Sn", "Sn", "Sn", "Sn", "O", "O", "O", "O", "O", "O", "O", "O", "O", "O", "O", "O", "Sn", "Sn", "Sn", "Sn", "Sn", "Sn", "O", "O", "O", "O", "O", "O", "O", "O", "O", "O", "O", "O", "Sn", "Sn", "Sn", "Sn", "Sn", "Sn", "O", "O", "O", "O", "O", "O", "Os", "Os", "Os", "Os", "Os", "Os", "Os", "Os", "Os", "Os", "Os", "Os", "Os", "Os", "Os", "Os", "Os", "Os", "Os", "Os", "Os", "Os", "Os", "Os", "Os", "Os", "Os", "Os", "Os", "Os", "Os", "Os", "Os", "Os", "Os", "Os", "Os", "Os", "Os", "Os", "Os", "Os", "Os", "Os", "Os", "Os", "Os", "Os", "Os", "Os", "Os", "Os", "Os", "Os", "Os", "Os"], "positions_angstrom": [[-4.074, -14.388, 5.5], [-4.074, -11.191, 5.5], [-4.074, -7.993, 5.5], [-4.074, -4.796, 5.5], [-4.074, -1.598, 5.5], [-4.074, -17.586, 5.5], [-4.683, -15.987, 6.531], [-4.683, -12.789, 6.531], [-4.683, -9.592, 6.531], [-4.683, -6.394, 6.531], [-4.683, -3.197, 6.531], [-4.683, -19.184, 6.531], [-1.045, -14.388, 7.392], [-1.045, -11.191, 7.392], [-1.045, -7.993, 7.392], [-1.045, -4.796, 7.392], [-1.045, -1.598, 7.392], [-1.045, -17.586, 7.392], [-3.343, -15.987, 8.046], [-3.343, -12.79, 8.046], [-3.343, -9.592, 8.046], [-3.343, -6.395, 8.046], [-3.343, -3.197, 8.046], [-3.343, 0.0, 8.046], [-2.374, -14.388, 8.936], [-2.374, -11.191, 8.936], [-2.374, -7.994, 8.936], [-2.374, -4.796, 8.936], [-2.374, -1.599, 8.936], [-2.374, -17.586, 8.936], [-1.451, -15.987, 9.857], [-1.451, -12.79, 9.857], [-1.451, -9.592, 9.857], [-1.451, -6.395, 9.857], [-1.451, -3.197, 9.857], [-1.451, 0.0, 9.857], [-3.784, -14.386, 10.458], [-3.798, -11.177, 10.452], [-3.803, -7.989, 10.445], [-3.83, -4.794, 10.414], [-3.804, -1.6, 10.444], [-3.798, -17.597, 10.45], [0.04, -15.996, 11.333], [0.04, -12.779, 11.334], [-0.013, -9.564, 11.337], [-0.06, -6.379, 11.313], [-0.06, -3.21, 11.313], [-0.013, -0.027, 11.337], [-0.841, -14.388, 12.328], [-0.889, -11.207, 12.279], [-1.023, -7.98, 12.173], [-1.047, -4.794, 12.179], [-1.023, -1.609, 12.174], [-0.888, -17.568, 12.279], [-3.229, -16.003, 12.875], [-3.231, -12.77, 12.879], [-3.332, -9.609, 12.876], [-3.393, -6.365, 12.784], [-3.392, -3.22, 12.784], [-3.332, 0.02, 12.875], [-2.332, -14.387, 13.765], [-2.252, -11.097, 13.778], [-2.468, -7.91, 13.71], [-2.468, -4.792, 13.726], [-2.466, -1.674, 13.712], [-2.253, -17.676, 13.778], [0.309, -17.133, 15.229], [0.311, -11.615, 15.228], [-1.156, -9.268, 14.464], [-1.237, -6.32, 14.417], [-1.235, -3.261, 14.416], [-1.156, -0.307, 14.459], [-3.594, -2.016, 16.407], [-6.003, -0.624, 16.43], [-3.578, -4.783, 16.381], [-5.965, -3.39, 16.402], [-3.593, -7.549, 16.406], [-5.965, -6.177, 16.403], [-3.608, -10.175, 16.431], [-6.001, -8.941, 16.434], [-3.662, -13.08, 16.416], [-6.139, -11.663, 16.361], [-3.665, -15.666, 16.412], [-6.124, -14.374, 16.39], [-3.609, -18.575, 16.43], [-6.142, -17.083, 16.36], [-4.42, -3.419, 18.523], [-6.808, -2.048, 18.508], [-4.42, -6.146, 18.524], [-6.802, -4.783, 18.484], [-4.431, -8.882, 18.532], [-6.807, -7.518, 18.509], [-4.459, -11.634, 18.542], [-6.818, -10.276, 18.511], [-4.479, -14.376, 18.517], [-6.834, -13.006, 18.513], [-4.46, -17.115, 18.54], [-6.834, -15.744, 18.513], [-4.432, -0.684, 18.53], [-6.818, -18.474, 18.509], [-3.654, -2.043, 20.701], [-6.027, -0.672, 20.701], [-3.654, -4.784, 20.701], [-6.027, -3.413, 20.701], [-3.654, -7.524, 20.701], [-6.027, -6.154, 20.701], [-3.654, -10.265, 20.701], [-6.027, -8.894, 20.701], [-3.654, -13.006, 20.701], [-6.027, -11.635, 20.701], [-3.654, -15.746, 20.701], [-6.027, -14.376, 20.701], [-3.654, -18.487, 20.701], [-6.027, -17.116, 20.701], [-4.445, -3.413, 22.856], [-6.818, -2.043, 22.856], [-4.445, -6.154, 22.856], [-6.818, -4.784, 22.856], [-4.445, -8.894, 22.856], [-6.818, -7.524, 22.856], [-4.445, -11.635, 22.856], [-6.818, -10.265, 22.856], [-4.445, -14.376, 22.856], [-6.818, -13.006, 22.856], [-4.445, -17.116, 22.856], [-6.818, -15.746, 22.856], [-4.445, -0.672, 22.856], [-6.818, -18.487, 22.856]]}, "structure_relaxed_by_DFT": {"cell_angstrom": [[-4.746, 0.0, 0.0], [0.0, -19.185, 0.0], [0.0, 0.0, 28.356]], "elements": ["O", "O", "O", "O", "O", "O", "Sn", "Sn", "Sn", "Sn", "Sn", "Sn", "O", "O", "O", "O", "O", "O", "O", "O", "O", "O", "O", "O", "Sn", "Sn", "Sn", "Sn", "Sn", "Sn", "O", "O", "O", "O", "O", "O", "O", "O", "O", "O", "O", "O", "Sn", "Sn", "Sn", "Sn", "Sn", "Sn", "O", "O", "O", "O", "O", "O", "O", "O", "O", "O", "O", "O", "Sn", "Sn", "Sn", "Sn", "Sn", "Sn", "O", "O", "O", "O", "O", "O", "Os", "Os", "Os", "Os", "Os", "Os", "Os", "Os", "Os", "Os", "Os", "Os", "Os", "Os", "Os", "Os", "Os", "Os", "Os", "Os", "Os", "Os", "Os", "Os", "Os", "Os", "Os", "Os", "Os", "Os", "Os", "Os", "Os", "Os", "Os", "Os", "Os", "Os", "Os", "Os", "Os", "Os", "Os", "Os", "Os", "Os", "Os", "Os", "Os", "Os", "Os", "Os", "Os", "Os", "Os", "Os"], "positions_angstrom": [[-4.074, -14.388, 5.5], [-4.074, -11.191, 5.5], [-4.074, -7.993, 5.5], [-4.074, -4.796, 5.5], [-4.074, -1.598, 5.5], [-4.074, -17.586, 5.5], [-4.683, -15.987, 6.531], [-4.683, -12.789, 6.531], [-4.683, -9.592, 6.531], [-4.683, -6.394, 6.531], [-4.683, -3.197, 6.531], [-4.683, -19.184, 6.531], [-1.045, -14.388, 7.392], [-1.045, -11.191, 7.392], [-1.045, -7.993, 7.392], [-1.045, -4.796, 7.392], [-1.045, -1.598, 7.392], [-1.045, -17.586, 7.392], [-3.343, -15.987, 8.046], [-3.343, -12.79, 8.046], [-3.343, -9.592, 8.046], [-3.343, -6.395, 8.046], [-3.343, -3.197, 8.046], [-3.343, 0.0, 8.046], [-2.374, -14.388, 8.936], [-2.374, -11.191, 8.936], [-2.374, -7.994, 8.936], [-2.374, -4.796, 8.936], [-2.374, -1.599, 8.936], [-2.374, -17.586, 8.936], [-1.451, -15.987, 9.857], [-1.451, -12.79, 9.857], [-1.451, -9.592, 9.857], [-1.451, -6.395, 9.857], [-1.451, -3.197, 9.857], [-1.451, 0.0, 9.857], [-3.789, -14.387, 10.426], [-3.804, -11.182, 10.422], [-3.815, -7.992, 10.406], [-3.844, -4.795, 10.374], [-3.815, -1.598, 10.406], [-3.804, -17.594, 10.422], [0.052, -15.996, 11.323], [0.052, -12.778, 11.324], [-0.009, -9.557, 11.33], [-0.059, -6.375, 11.311], [-0.059, -3.214, 11.311], [-0.009, -0.032, 11.33], [-0.828, -14.387, 12.296], [-0.883, -11.212, 12.259], [-1.025, -7.984, 12.147], [-1.046, -4.794, 12.162], [-1.026, -1.605, 12.148], [-0.883, -17.561, 12.259], [-3.204, -15.991, 12.857], [-3.205, -12.781, 12.857], [-3.32, -9.607, 12.835], [-3.37, -6.371, 12.739], [-3.37, -3.216, 12.738], [-3.32, 0.02, 12.834], [-2.293, -14.386, 13.744], [-2.25, -11.078, 13.751], [-2.458, -7.904, 13.703], [-2.483, -4.793, 13.729], [-2.459, -1.682, 13.704], [-2.25, -17.693, 13.751], [0.293, -17.151, 15.14], [0.294, -11.61, 15.141], [-1.14, -9.297, 14.413], [-1.208, -6.328, 14.37], [-1.208, -3.257, 14.369], [-1.141, -0.286, 14.412], [-3.586, -2.011, 16.357], [-6.026, -0.644, 16.393], [-3.571, -4.789, 16.341], [-5.961, -3.396, 16.36], [-3.586, -7.566, 16.358], [-5.961, -6.182, 16.36], [-3.635, -10.208, 16.373], [-6.026, -8.933, 16.393], [-3.705, -13.077, 16.355], [-6.132, -11.681, 16.311], [-3.706, -15.685, 16.355], [-6.157, -14.381, 16.303], [-3.635, -18.553, 16.373], [-6.131, -17.081, 16.31], [-4.432, -3.424, 18.472], [-6.822, -2.06, 18.469], [-4.431, -6.152, 18.472], [-6.811, -4.788, 18.446], [-4.438, -8.892, 18.462], [-6.821, -7.516, 18.469], [-4.459, -11.649, 18.491], [-6.827, -10.279, 18.441], [-4.475, -14.381, 18.444], [-6.857, -13.008, 18.455], [-4.459, -17.113, 18.492], [-6.857, -15.754, 18.455], [-4.438, -0.684, 18.462], [-6.827, -18.482, 18.441], [-3.661, -2.048, 20.604], [-6.034, -0.677, 20.604], [-3.661, -4.788, 20.604], [-6.034, -3.418, 20.604], [-3.661, -7.529, 20.604], [-6.034, -6.159, 20.604], [-3.661, -10.27, 20.604], [-6.034, -8.899, 20.604], [-3.661, -13.01, 20.604], [-6.034, -11.64, 20.604], [-3.661, -15.751, 20.604], [-6.034, -14.381, 20.604], [-3.661, -18.492, 20.604], [-6.034, -17.121, 20.604], [-4.452, -3.418, 22.759], [-6.825, -2.048, 22.759], [-4.452, -6.159, 22.759], [-6.825, -4.788, 22.759], [-4.452, -8.899, 22.759], [-6.825, -7.529, 22.759], [-4.452, -11.64, 22.759], [-6.825, -10.27, 22.759], [-4.452, -14.381, 22.759], [-6.825, -13.01, 22.759], [-4.452, -17.121, 22.759], [-6.825, -15.751, 22.759], [-4.452, -0.677, 22.759], [-6.825, -18.492, 22.759]]}, "notes_on_the_results": {"warnings": ["This interface has reacted: the film has pulled 2 O out of place, breaking each one's shortest bond to the ceramic. So these works are not those of an intact interface.", "The ceramic's top, from which the height is taken, is at its highest O, and 0.38 Å above the bare face's. Of the atoms in its outer 1 Å, 2 of 6 O have risen by 0.38 to 0.40 Å and 4 of 6 O have sunk by 0.33 to 0.38 Å."]}, "run_times": ["search of a film's placings with PET-MAD (128 atoms): 120 s on 16 vCPUs (AMD EPYC).", "r²SCAN+rVV10 relaxation of a slab, 6 runs (56 to 128 atoms): 37 to 1,085 s each on 16 vCPUs (AMD EPYC, Intel Xeon).", "r²SCAN+rVV10 levels of a slab (128 atoms): 110 s on 16 vCPUs (AMD EPYC)."]}